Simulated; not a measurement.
{"formula": "La2Au6Sn", "space_group": "P-3m1", "property": "Mössbauer parameters", "of": {"nucleus": "197Au"}, "method": {"name": "r²SCAN", "program": "dft", "known_error": "Those of linear gold(I) were 11 to 38% too small, and those of square-planar gold(III) up to 1.9 mm/s off, most of all where the measured one is near zero."}, "notes": ["Spin–orbit coupling is left out, which can move the gradients at and beside Au and Sn. In our tests it moved some heavy elements' by next to nothing, and Bi's in Bi₂Se₃ by over half.", "The line was fitted to shifts from −1.47 to +2.45 mm/s, so one outside that range may be further off."], "values": {"sites": {"Au": {"isomer_shift_mm_per_s": null, "quadrupole_splitting_mm_per_s": -0.98, "Vzz_1e21_V_per_m2": -9.0, "asymmetry": 0.41, "Vzz_axis": "at 29° to its shortest bond (to Sn)"}}}, "structure": {"cell": {"a": 6.473, "c": 5.62}, "sites": [["La", "2d", "1/3", "2/3", 0.1686], ["Au", "6i", 0.187, 0.813, 0.6737], ["Sn", "1a", 0, 0, 0]], "relaxed_in": "r²SCAN", "starting_structure": "a calculated one from the Alexandria database"}, "ground_state": {"method": "r²SCAN", "program": "dft", "energy_above_hull_meV_per_atom": 33, "magnetic_order": "none"}, "notes_on_the_results": {"notes": ["The parameters are for atoms at rest. Velocities are for the γ ray of 77.3 keV. The splitting has the sign of eQVzz, for the ground level's tabulated quadrupole moment Q of +547 mb (Stone, IAEA, INDC(NDS)-0833, 2021).", "At Au the isomer shift comes out as +4.09 mm/s.", "By Löwdin's projections in the DFT code, Au's d orbitals hold 9.67 electrons, and dxy + dx²−y² − (dxz + dyz)/2 − dz² is 0.00, with z along the axis of Vzz. These counts move charge from anions to cations, so they compare only between sites with like neighbours, and to about 0.03 electron. A positive imbalance makes Vzz more positive, but uneven p orbitals, which aren't counted, often outweigh it.", "The isomer shift is against a source in Pt, from the density at the nucleus by a straight line that is fitted to the measured shifts of 12 sites. It misses those by nearly a fifth of their range, so the shift isn't given as a value."]}, "run_times": {"this_property": ["r²SCAN single point with electric field gradients (9 atoms, 2,535 k-points): 2.7 min on 4 vCPUs (Intel Xeon).", "r²SCAN single point with electric field gradients on a coarser k-mesh as a check (9 atoms, 1,125 k-points): 2.8 min on 4 vCPUs (Intel Xeon).", "r²SCAN single point (9 atoms, 576 k-points): 37 s on 4 vCPUs (AMD EPYC).", "Together these used 25 vCPU-minutes."]}}